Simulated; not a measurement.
{"formula": "K3Ba2UTe6", "space_group": "C2/m", "property": "band gap", "method": {"name": "HSE06, without phonons or spin–orbit coupling", "program": "dft", "known_error": "We have no test on such magnets, and in our tests on four magnetic dioxides of actinides HSE06 missed the measured gap by 0.3 eV on average."}, "notes": ["Whether the gap is direct is judged in the zone of the magnetic cell, which is twice as large as the crystal's primitive cell and folds its bands.", "Spin–orbit coupling, which is left out, splits a partly filled f shell, and may change this gap markedly.", "The remaining notes are on the crystal's structure and ground state.", "A partly filled 5f shell has several states in r²SCAN, and a calculation can end in one that is up to 0.1 eV per atom above the lowest, with another gap and another ranking of the magnetic orders.", "The ground state's moments on uranium are the spins alone, without the orbital moments that spin–orbit coupling brings. The real moments on uranium, and their order, may be quite different, or they may vanish.", "r²SCAN+rVV10 can choose the wrong magnetic order, or give one to a crystal that really has none."], "structure": {"cell": {"a": 8.375, "b": 14.465, "c": 8.453, "beta": 109.53}, "sites": [["K", "2a", 0, 0, 0], ["K", "4g", 0, 0.3243, 0], ["Ba", "4h", 0, 0.1655, 0.5], ["U", "2d", 0, 0.5, 0.5], ["Te", "4i", 0.2837, 0, 0.7227], ["Te", "8j", 0.2216, 0.3521, 0.7221]], "relaxed_in": "r²SCAN+rVV10", "starting_structure": "a calculated one from the Alexandria database"}, "values": {"band_gap_eV": 1.38, "gap_type": "indirect, but nearly direct", "least_direct_gap_eV": 1.39, "band_gap_with_spin_orbit_eV": null}, "ground_state": {"method": "r²SCAN+rVV10", "program": "dft", "energy_above_hull_meV_per_atom": 13, "band_gap_eV": 0.94, "band_gap_with_spin_orbit_eV": 0.9, "magnetic_order": "antiferromagnetic"}, "notes_on_the_results": {"notes": ["HSE06 with spin–orbit coupling isn't set up here for magnets. The change that the coupling makes in r²SCAN+rVV10 would leave a gap of 1.34 eV, but what it does to this partly filled shell there needn't hold in HSE06."]}, "run_times": {"this_property": ["HSE06 single point with band energies, 2 runs (24 atoms, 8 k-points, bands at 2 k-points, spin-polarised): 14 min each on 32 vCPUs (Intel Xeon).", "PBEsol+U single point, 2 runs (24 atoms, 3 k-points, spin-polarised): 32 to 85 s each on 4 vCPUs (Intel Xeon).", "PBEsol+U search for the lowest filling of the orbitals (24 atoms, 3 k-points, spin-polarised, light settings): 7.4 min on 4 vCPUs (Intel Xeon).", "Together these used 15 vCPU-hours."]}}